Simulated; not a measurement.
{"formula": "KDyS2", "space_group": "R-3m", "property": "relaxed structure and formation energy", "method": {"name": "r²SCAN+rVV10", "program": "our DFT code", "known_error": "On compounds with a large volume per atom in our tests, it missed measured formation enthalpies by 0.06 eV per atom and volumes by 1.7% on average. Its competing phases and elements may have used one too. Put on one zero, their energies agreed within 0.13 meV per atom in nine of ten, but about one magnetic run in fifty ended in another state."}, "notes": ["A learned potential took the relaxation's first steps, and DFT finished it. No distortion of lower symmetry was looked for, except any that an order of spins or orbitals brings, so the crystal may be unstable against one.", "The hull is built from a list of measured and predicted phases of these elements, in the same method. Most of those were relaxed by a learned potential and then loosely by DFT, which in a few left the potential's cell as it was.", "Dy is calculated as trivalent, with its 4f electrons held in the core, so their moment and levels are left out. Its PAW file is pslibrary's, regenerated with an added f projector that was set by agreement with VASP.", "The gap in r²SCAN+rVV10 is usually too narrow, but the 4f levels that are left out, above all Pr's and Tb's, can really lie inside a wide gap, and make the real one narrower still."], "caution": "Some of these results are doubtful; see the notes after them.", "values": {"formation_energy_eV_per_atom": -2.202, "energy_above_hull_meV_per_atom": 0, "band_gap_eV": 2.62, "gap_is_direct": false, "least_direct_gap_eV": 3.31, "density_g_per_cm3": 4.35, "volume_Å3_per_atom": 25.36, "magnetic_order_without_4f_moments": "none", "dimensions_of_bonding": 3, "is_polar": false, "nearest_neighbours_Å": {"Dy–S": 2.75, "K–S": 3.16}, "neighbours": {"K": "6 S at 3.16 Å [KS₆ octahedron, angles 79 to 101°]", "Dy": "6 S at 2.75 Å [DyS₆ octahedron, angles 86 to 94°]", "S": "3 Dy at 2.75 Å and 3 K at 3.16 Å"}, "lowest_mixture_of_other_formulas": [{"formula": "Dy2S3", "space_group": "Pnma", "share_of_atoms": 0.625, "formation_energy_eV_per_atom": -2.436, "structure_is_from": "the Materials Project"}, {"formula": "K2S", "space_group": "Fm-3m", "share_of_atoms": 0.375, "formation_energy_eV_per_atom": -1.27, "structure_is_from": "the Materials Project"}], "energy_above_that_mixture_meV_per_atom": -203}, "measured": ["Measured at 294 K: a = 4.031 Å and c = 21.890 Å (Havlák et al., Acta Crystallographica C, 2015; COD 2020012). The relaxed volume is 1.2% smaller. In the measured cell, the relaxed fractional coordinates put every atom within 0.01 Å of its measured place.", "Measured: volume 25.68 Å³/atom (294 K, diffraction)."], "structure": {"cell": {"a": 4.016, "c": 21.791}, "sites": [["K", "3a", 0, 0, 0], ["Dy", "3b", 0, 0, 0.5], ["S", "6c", 0, 0, 0.2347]], "relaxed_in": "r²SCAN+rVV10", "before_relaxation": {"source": "a measured one from the Crystallography Open Database", "space_group": "R-3m", "cell": {"a": 4.031, "c": 21.89}, "sites": [["K", "3a", 0, 0, 0], ["Dy", "3b", 0, 0, 0.5], ["S", "6c", 0, 0, 0.2345]]}}, "notes_on_the_results": {"notes": ["The formation energy is relative to bcc K, hcp Dy (with weak ferromagnetic 5d moments in r²SCAN+rVV10; another order or stacking of that metal may lie slightly lower) and orthorhombic S₈.", "Learned potentials relaxed some other structures of this formula and put them higher, and DFT didn't calculate them, so one may still be lower. The nearest is in space group P6_3/mmc, and is estimated to lie about 5 meV per atom higher.", "The relaxed crystal is itself among the listed phases, one from the Materials Project, and the Materials Project or the COD lists a sample in its space group.", "Formation energies here have false steps from one lanthanide to the next. The energy above the hull mostly cancels these steps. These calculations overstate the lanthanides' contraction. In our r²SCAN tests against measured cells, insulators' volumes were typically 2% too large with Pr or Nd and 1 to 2% too small with Dy to Tm, against 0.5% too large with Y, La or Lu.", "No moments survive from a start with parallel spins.", "The band gap is indirect, from Γ to the zone-boundary point k = (0, 0.5, 1). The least direct gap lies at the zone-boundary point k = (0, 0.5, 1). Here k is in the reciprocal axes of the conventional cell."]}, "run_times": {"relaxation_and_ground_state": ["Our DFT code, r²SCAN+rVV10 single point, 2 runs (4 atoms): 7 s (108 k-points, spin-polarised) and 7 s (400 k-points) on 4 vCPUs (AMD EPYC).", "Our DFT code, r²SCAN+rVV10 relaxation (4 atoms, 108 k-points, 5 steps): 6 s on 4 vCPUs (AMD EPYC).", "Our DFT code, r²SCAN+rVV10 single point with band energies, 2 runs (4 atoms, 108 k-points): 6 s (bands at 68 k-points) and 6 s (bands at 8 k-points) on 4 vCPUs (AMD EPYC).", "Together these used 2.1 vCPU-minutes."]}}